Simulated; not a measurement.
{"formula": "C15H8Cl5NO", "space_group": "P-1", "property": "effective masses", "method": {"name": "r²SCAN+rVV10 without spin–orbit coupling or phonons, as the bare bands' conductivity masses, averaged over each edge's carriers at 300 K", "program": "The DFT code and BoltzTraP2 26.3.1"}, "notes": ["A carrier's mass is the harmonic mean over directions.", "The distance to the next band is the least at one k-point, among the states within 0.1 eV of the edge.", "A density-of-states mass gives the effective density of states at 300 K, and can lie under the conductivity mass where a band isn't parabolic.", "Values are capped at 50 mₑ. A heavier mass is only rough, and the interpolation's noise can make it far too light.", "Coordinates of k are in the reciprocal axes of the conventional cell.", "The remaining notes are on the crystal's structure and ground state.", "In a crystal of molecules, the gap in r²SCAN+rVV10 was typically 35 to 45% narrower than by G₀W₀ in our tests."], "structure": {"cell": {"a": 7.607, "b": 8.729, "c": 12.52, "alpha": 101.28, "beta": 99.17, "gamma": 108.8}, "sites": [["C", "2i", 0.0246, 0.3906, 0.2823], ["C", "2i", 0.0386, 0.2761, 0.4538], ["C", "2i", 0.0461, 0.7837, 0.4644], ["C", "2i", 0.0643, 0.6767, 0.6273], ["C", "2i", 0.0904, 0.7034, 0.8373], ["C", "2i", 0.1256, 0.8736, 0.8799], ["C", "2i", 0.1642, 0.6212, 0.9079], ["C", "2i", 0.223, 0.4036, 0.2951], ["C", "2i", 0.2355, 0.9617, 0.9885], ["C", "2i", 0.2329, 0.7938, 0.4629], ["C", "2i", 0.2412, 0.1926, 0.6228], ["C", "2i", 0.2494, 0.685, 0.6262], ["C", "2i", 0.2679, 0.7056, 0.0183], ["C", "2i", 0.3044, 0.8765, 0.0584], ["C", "2i", 0.3323, 0.7434, 0.5434], ["H", "2i", 0.0304, 0.52, 0.295], ["H", "2i", 0.1828, 0.2841, 0.4519], ["H", "2i", 0.2603, 0.1195, 0.547], ["H", "2i", 0.2965, 0.8403, 0.3983], ["H", "2i", 0.2888, 0.15, 0.6942], ["H", "2i", 0.3234, 0.3259, 0.6367], ["H", "2i", 0.3292, 0.6455, 0.6878], ["H", "2i", 0.4759, 0.7477, 0.5419], ["O", "2i", 0.0432, 0.1636, 0.6156], ["N", "2i", 0.3814, 0.4181, 0.3062], ["Cl", "2i", 0.0317, 0.9777, 0.7979], ["Cl", "2i", 0.1298, 0.4125, 0.8595], ["Cl", "2i", 0.287, 0.1726, 0.0349], ["Cl", "2i", 0.3512, 0.6019, 0.1049], ["Cl", "2i", 0.4355, 0.9831, 0.1923]], "relaxed_in": "r²SCAN+rVV10", "starting_structure": "a measured one from the Crystallography Open Database"}, "values": {"electron_mass_mₑ": 6.0, "electron_masses_by_direction_mₑ": {"at 2° from [110]": 2.9, "at 6° from [1−10]": 7.1, "normal to the ab plane": "over 50"}, "electron_density_of_states_mass_mₑ": 4.7, "effective_density_of_conduction_states_at_300_K_per_cm3": 2.6e+20, "conduction_bottom_at": "zone-boundary point k = (0.5, 0, 0)", "distance_to_the_next_conduction_band_eV": 0.02, "hole_mass_mₑ": 40, "hole_masses_by_direction_mₑ": {"at 9° from [111]": 19, "at 19° from [1−11]": "over 50", "at 27° from [10−1]": "over 50"}, "hole_density_of_states_mass_mₑ": 12, "effective_density_of_valence_states_at_300_K_per_cm3": 1e+21, "valence_top_at": "Γ", "distance_to_the_next_valence_band_eV": 0.22}, "ground_state": {"method": "r²SCAN+rVV10", "program": "dft", "energy_above_hull_meV_per_atom": 319, "magnetic_order": "none"}, "notes_on_the_results": {"notes": ["Electrons, whose edge lies at the zone-boundary point k = (0.5, 0, 0): 2.92 mₑ at 2° from [110], 7.08 at 6° from [1−10] and 54 normal to the ab plane, with a harmonic mean of 5.97. Their density-of-states mass, with all bands and valleys, is 4.72 mₑ. At the edge's own wavevector, the next band lies 0.31 eV higher. Among the states within 0.1 eV of the edge, that vertical distance falls to about 0.02 eV.", "Holes, whose edge lies at Γ: 19.1 mₑ at 9° from [111], 51 at 19° from [1−11] and 260 at 27° from [10−1], with a harmonic mean of 39.5. Their density-of-states mass, with all bands and valleys, is 11.9 mₑ. At the edge's own wavevector, the next band lies 0.29 eV lower. Among the states within 0.1 eV of the edge, that vertical distance falls to about 0.22 eV."], "on_the_method": {"known_error": "We have no test on crystals of molecules or on bands as narrow as its electrons' and holes', whose masses depend strongly on the functional, and whose real carriers often hop as small polarons."}}, "run_times": {"this_property": ["r²SCAN+rVV10 single point with band energies, 5 runs (60 atoms, 18 k-points): from 17 s (bands at 46 k-points) to 53 s (bands at 320 k-points) on 16 vCPUs (AMD EPYC), summing to 3.0 min.", "BoltzTraP2, band interpolation and Boltzmann transport (60 atoms, 7 bands, 365 irreducible k-points): 4 s on 4 vCPUs (AMD EPYC).", "Together these used 48 vCPU-minutes."]}}